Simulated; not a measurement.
{"formula": "C30H26MnN4O4S2", "space_group": "P-1", "property": "Bader charges", "method": {"name": "r²SCAN+rVV10, with Bader's analysis of the density", "program": "our DFT code", "known_error": "In our tests on over 100 crystals, our DFT code's and VASP's mean charges of an element differed by 0.01 e in the median, and by about 0.3 e at most, in perchlorates, where our DFT code's match a calculation with all the electrons."}, "notes": ["Sites are numbered by element in the order of the structure's list, and are given only where an element's atoms differ by 0.05 e or more.", "A Bader charge is not an oxidation state: in a salt it's usually smaller, and in an alloy it also counts how the atoms share the space.", "Our own script averages the atoms' charges, and gives any maximum of the density on a bond between two like atoms of a non-metal or metalloid to those atoms.", "The remaining notes are on the crystal's structure and ground state.", "Without a U, the gap in r²SCAN+rVV10 of a compound with moments on an open d shell can be several times too narrow.", "r²SCAN+rVV10 can choose the wrong magnetic order, or give one to a crystal that really has none."], "caution": "The crystal's structure or ground state is in some doubt; see the notes after the results.", "values": {"mean_charges_e": {"N": -1.41, "H": 0.1, "Mn": 1.59, "C": 0.2, "O": -1.22, "S": 0.19}, "charges_of_unlike_sites_e": {"N1": -1.47, "N2": -1.35, "H1": 0.05, "H2": 0.07, "H3": 0.06, "H4": 0.07, "H5": 0.07, "H6": 0.07, "H7": 0.07, "H8": 0.07, "H9": 0.13, "H10": 0.06, "H11": 0.06, "H12": 0.51, "H13": 0.06, "C1": 0.48, "C2": 0.42, "C3": -0.03, "C4": -0.03, "C5": 0.45, "C6": -0.04, "C7": 0.82, "C8": -0.01, "C9": -0.03, "C10": -0.01, "C11": 0.57, "C12": -0.03, "C13": 0.0, "C14": 0.02, "C15": 0.36, "O1": -1.19, "O2": -1.25}, "mean_basin_volumes_Å3": {"N": 16.1, "H": 6.3, "Mn": 10.4, "C": 10.1, "O": 14.3, "S": 32.2}}, "structure": {"cell": {"a": 8.921, "b": 9.02, "c": 9.305, "alpha": 88.82, "beta": 82.21, "gamma": 65.54}, "sites": [["N", "2i", 0.0197, 0.8127, 0.8552], ["N", "2i", 0.4864, 0.0162, 0.7406], ["H", "2i", 0.0151, 0.2328, 0.7425], ["H", "2i", 0.1684, 0.5867, 0.2055], ["H", "2i", 0.1636, 0.7239, 0.3449], ["H", "2i", 0.1388, 0.9082, 0.6073], ["H", "2i", 0.2066, 0.0657, 0.4111], ["H", "2i", 0.204, 0.3366, 0.0522], ["H", "2i", 0.2805, 0.2805, 0.6329], ["H", "2i", 0.2754, 0.4965, 0.8567], ["H", "2i", 0.2789, 0.1348, 0.2191], ["H", "2i", 0.3493, 0.4347, 0.4356], ["H", "2i", 0.3559, 0.6587, 0.6858], ["H", "2i", 0.363, 0.0457, 0.7756], ["H", "2i", 0.4295, 0.5684, 0.2337], ["Mn", "1a", 0, 0, 0], ["C", "2i", 0.0181, 0.7259, 0.7629], ["C", "2i", 0.1203, 0.714, 0.2427], ["C", "2i", 0.2655, 0.866, 0.5533], ["C", "2i", 0.3036, 0.954, 0.4413], ["C", "2i", 0.3346, 0.7602, 0.0883], ["C", "2i", 0.3325, 0.3122, 0.0132], ["C", "2i", 0.3685, 0.853, 0.9717], ["C", "2i", 0.3722, 0.3999, 0.9048], ["C", "2i", 0.3887, 0.7254, 0.5982], ["C", "2i", 0.4078, 0.2386, 0.5801], ["C", "2i", 0.4106, 0.1017, 0.1889], ["C", "2i", 0.4479, 0.3259, 0.4685], ["C", "2i", 0.4596, 0.637, 0.1464], ["C", "2i", 0.4594, 0.1868, 0.0778], ["C", "2i", 0.4677, 0.9002, 0.3737], ["O", "2i", 0.1684, 0.8071, 0.1344], ["O", "2i", 0.2498, 0.9668, 0.9171], ["S", "2i", 0.0113, 0.6101, 0.6358]], "relaxed_in": "r²SCAN+rVV10", "starting_structure": "a measured one from the Crystallography Open Database"}, "ground_state": {"method": "r²SCAN+rVV10", "program": "our DFT code", "energy_above_hull_meV_per_atom": 223, "magnetic_order": "ferromagnetic", "kind_of_order_is_decided_in_this_method": false}, "notes_on_the_results": {"notes": ["The remaining notes are on the crystal's structure and ground state.", "Its volume ends 5% smaller than in the measured structure from which it began. The calculation leaves out thermal and zero-point expansion.", "The magnetic order is undecided, since the lowest states are too close to rank with confidence. The spins lie 8.9 Å or more apart and hardly couple, so they would be paramagnetic at all but the lowest temperatures."]}, "run_times": {"this_property": ["Our DFT code, r²SCAN+rVV10 single point with Bader charges (67 atoms, 64 k-points, spin-polarised): 2.8 min on 16 vCPUs (AMD EPYC)."]}}